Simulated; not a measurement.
{"defect": "Zn in place of Al", "place": "0.3 Å into the amorphous In₃GaZn₂O₈ from interface 1, amorphous In₃GaZn₂O₈ under amorphous Al₂O₃", "stack": "amorphous Al₂O₃ on amorphous In₃GaZn₂O₈", "series": ["Zn on the Al site of amorphous Al₂O₃ in a stack of amorphous Al₂O₃ on amorphous In₃GaZn₂O₈, by its depth at interface 1, amorphous In₃GaZn₂O₈ under amorphous Al₂O₃"], "model": "The clean cell has 270 atoms and is 11.0 × 11.0 Å in the plane. It repeats 15 Å of amorphous In₃GaZn₂O₈ and 12 Å of amorphous Al₂O₃, with no vacuum. The periodic stack has 15 Å of amorphous In₃GaZn₂O₈ and 12 Å of amorphous Al₂O₃, with two abrupt interfaces and no hydrogen. Both glasses were melted and quenched together, with walls to keep their cations from mixing, on the learned potential NEP89, and then annealed on the learned potential PET-MAD, while a restraint kept the layers from polarising along the normal. This one was chosen from 8 that r²SCAN relaxed, by their energies, gaps, built-in fields and odd coordinations. It was quenched as InGaZnO₄, and In then replaced half of the Ga, evenly in depth and on the sites with more neighbours. r²SCAN aged it by keeping whichever of 882 local disturbances lowered it, and relaxed its atoms and its period at a fixed area. The glass rearranged on that replacement, with atoms moving by up to 2.1 Å, so a site may have other neighbours than in the InGaZnO₄ stack. It is one model of many possible local structures.", "method": "Plane-wave PAW DFT in our DFT code, with waves that fade out about a cutoff of 510 eV and end at 561, the one k-point (¼, ¼, ¼) and 0.01 eV of Gaussian smearing. The meta-GGA r²SCAN and the screened hybrid HSE06 each relaxed all the atoms, at a fixed lattice. The learned potential PET-MAD, which knows no charge, relaxed 48 starts near this site and proposed 17 forms. Rough neutral single points, and then the relaxed states' orbitals, suggested which charges could be stable with the Fermi level between about -0.1 and 3.9 eV on HSE06's scale below. No charge past ±4 was tried, nor past ±2 in a cell that differs from the clean one only by an O atom or an added H. r²SCAN relaxed the likeliest forms, and some that were built by rule, with the charge +1, 0 or −1. In each charge that it held, it also relaxed any new form among the lowest two that another learned potential found from those forms and 32 or more distortions. That search had two rounds, whose starts and forms are counted together, repeats included. The second had more and other distortions, and handed up to twice as many forms to r²SCAN. HSE06 relaxed the lowest of them and further starts, with the charge +1, 0 or −1. Each charge's lowest state was then solved again, in every functional, with a free spin and a search for lower electronic states. A charge counts only if it stays at the defect. Its periodic images are removed by this study's own solution of Komsa and Pasquarello's model, with a Gaussian charge and a fitted dipole between layers of calculated permittivity, lined up at the far atoms. As a check, HSE06 relaxed each state again in a cell of twice the area, without that search. A layer's band edges are calculated apart, in the same functional on a k-mesh, and lined up by the potential at its inner atoms. They are the bulk material's, and lack a thin layer's confinement, though a monolayer's are those of the lone sheet. A crystal's have r²SCAN's shift from spin–orbit coupling, which nothing else has, and a glass's lie in the tails of its bands. No energy has vibrations or temperature.", "known_errors": "Against 10 measured levels of dangling bonds at Si and SiC under SiO₂, HSE06 was 0.58 eV off on average (28% of the gap). That failed our check, as it did no better between like cases than predicting no change. On Si its +1/0 levels were on average 0.31 eV too low (28%), and its 0/−1 levels 0.13 eV too high (12%). On SiC those of a C adatom over a second-layer C, which may not be the measured centre, were 2.01 eV too high (62%). Against 46 measured levels of main-group defects in bulk crystals, placed in the middle of such stacks' channels, HSE06 gave a value for 43, and was 0.13 eV off on average (7% of the gap). That missed our marks, but beat predicting no change between like cases. Against 24 measured levels of transition metals placed likewise, HSE06 was 0.18 eV off on average (13% of the gap). That passed our check. Against 9 measured levels in insulators, which are less surely assigned, HSE06 gave a value for 7, and was 0.54 eV off on average (8% of the insulator's calculated gap), mostly too low. That missed our marks, but beat predicting no change between like cases. Against 36 measured valence offsets at insulators, HSE06 was 0.73 eV off on average (36% of their size), mostly too low. That missed our marks, but beat predicting no change between like cases. HSE06's isotropic hyperfine couplings were a median of 22% from 9 measured ones. That missed our marks, but beat predicting no change between like cases. A 4×4 k-mesh moved r²SCAN's formation energies of seven defects by up to 0.03 eV (about 1%) in a stack on Si that is 12 Å wide, and a Si vacancy's by 0.18 eV (about 5%) in one of 11 Å. The search for forms had one round unless the method says two, and it can miss a lower one, above all in a glass. After one round, a harder search put some charge over 0.1 eV lower in r²SCAN in 18 of 70 random defects, by 0.55 eV on average (19% of those formation energies) and up to 1.3. After two, a third round did so in 8 of 50 others, by 0.47 eV on average (23% of those formation energies) and up to 1.0. A state with fewer than two unpaired electrons had our DFT code's light search for lower electronic states, and its standard one lowered none of 180 such states. In 139 defects, VASP's r²SCAN levels on the same structures differed by 0.02 eV on average (0.8% of the first layer's HSE06 gap).", "notes": ["In HSE06's charge +1 the stack's own anions have bonded to each other (O112–O130), which takes two holes. A level that makes such a bond may be the stack's own, and the search reaches it beside only some defects.", "In a cell of twice the area, charge +1 relaxed to other bonds, which is part of its change there.", "A level within about 1 eV of an edge of amorphous In₃GaZn₂O₈ may be that of a carrier which the glass traps by itself, beside the defect.", "In HSE06 the valence band of amorphous Al₂O₃ reaches into the gap of amorphous In₃GaZn₂O₈, to 0.17 eV, so a level or a Fermi level under that lies in that band."], "conventions": "Edges, levels and orbitals count from each functional's own valence edge of amorphous In₃GaZn₂O₈, where that layer comes nearest to the defect. A formation energy has the Fermi level there, and exchanges atoms with hcp Zn and fcc Al. A solid element has its r²SCAN structure, a dense k-mesh, and no spin unless it's Cr, Mn, Fe, Co or Ni. A hybrid's energy for a metal is a doubtful zero, as the program often warned there of an unstable state, and its search lowered Co and Ni by 0.1 to 0.3 eV an atom. Atoms keep their numbers in the clean stack. The near atoms' places count from the defect's centre, with z across the layers. Each is at its periodic image nearest that, so a bond may cross the cell's edge. An IAO charge is an atom's charge in our DFT code's intrinsic atomic orbitals. A distortion includes any shift of whole layers against each other, which so small a cell can exaggerate.", "the_site_in_the_clean_stack_in_HSE06": {"atoms": [{"atom": "Al179", "bonds_angstrom": ["O 1.762", "O 1.816", "O 1.844", "O 1.869", "O 2.092"], "iao_charge": 1.27}]}, "band_edges_eV": {"HSE06": {"amorphous In₃GaZn₂O₈": {"valence": 0.0, "conduction": 2.26}, "amorphous Al₂O₃": {"valence": 0.17, "conduction": 5.61}}, "HISS": {"amorphous In₃GaZn₂O₈": {"valence": 0.0, "conduction": 3.19}, "amorphous Al₂O₃": {"valence": 0.08, "conduction": 6.59}}, "TASK": {"amorphous In₃GaZn₂O₈": {"valence": 0.0, "conduction": 2.07}, "amorphous Al₂O₃": {"valence": 0.06, "conduction": 6.17}}, "r²SCAN": {"amorphous In₃GaZn₂O₈": {"valence": 0.0, "conduction": 1.18}, "amorphous Al₂O₃": {"valence": 0.16, "conduction": 4.53}}}, "lowest held charges as the Fermi level rises through the gap of amorphous In₃GaZn₂O₈": {"HSE06": ["+1", "−1"], "HISS": ["+1", "0", "−1"], "TASK": ["0", "−1"], "r²SCAN": ["0", "−1"]}, "charge_transition_levels": [{"charges": "+1/0", "eV": {"HSE06": 1.1, "HISS": 1.48, "TASK": -0.32}, "against amorphous In₃GaZn₂O₈": {"in the gap": ["HSE06", "HISS"], "under the valence edge": ["TASK"]}, "in_HSE06": {"both_charges_can_be_the_lowest": false, "mass_weighted_distortion_angstrom_root_u": 10.2, "note": "The two charges differ in their bonds, so the distortion and any relaxation energy include that rebonding, which may have a barrier.", "from the edges of amorphous In₃GaZn₂O₈, eV": {"over_valence": 1.1, "under_conduction": 1.16}, "from the edges of amorphous Al₂O₃, eV": {"over_valence": 0.93, "under_conduction": 4.51}, "eV in a cell of twice the area": 1.07}}, {"charges": "+1/−1", "eV": {"HSE06": 1.07, "HISS": 1.52, "TASK": -0.13}, "against amorphous In₃GaZn₂O₈": {"in the gap": ["HSE06", "HISS"], "under the valence edge": ["TASK"]}, "in_HSE06": {"both_charges_can_be_the_lowest": true, "mass_weighted_distortion_angstrom_root_u": 16.7, "note": "The two charges differ in their bonds, so the distortion and any relaxation energy include that rebonding, which may have a barrier.", "from the edges of amorphous In₃GaZn₂O₈, eV": {"over_valence": 1.07, "under_conduction": 1.2}, "from the edges of amorphous Al₂O₃, eV": {"over_valence": 0.9, "under_conduction": 4.54}, "eV in a cell of twice the area": 1.05}}, {"charges": "0/−1", "eV": {"HSE06": 1.03, "HISS": 1.56, "TASK": 0.06, "r²SCAN": 0.25}, "against amorphous In₃GaZn₂O₈": {"in the gap": ["HSE06", "HISS", "TASK", "r²SCAN"]}, "in_HSE06": {"both_charges_can_be_the_lowest": false, "note": "The two charges differ in their bonds, so the distortion and any relaxation energy include that rebonding, which may have a barrier.", "from the edges of amorphous In₃GaZn₂O₈, eV": {"over_valence": 1.03, "under_conduction": 1.23}, "from the edges of amorphous Al₂O₃, eV": {"over_valence": 0.86, "under_conduction": 4.58}, "at the fixed atoms of charge 0": {"vertical_level_eV": 2.84, "relaxation_energy_eV": 1.81}, "eV in a cell of twice the area": 1.02}}], "U = E(q+1) + E(q−1) − 2E(q), in eV, by q": {"0": {"HSE06": -0.07, "HISS": 0.08, "TASK": 0.38}}, "charge_states": [{"charge": "+1", "formation_energy_eV": {"HSE06": 4.61, "HISS": 4.38}, "in_HSE06": {"net_spin_moment_mu_B": 0, "atoms": [{"atom": "Zn271", "bonds_angstrom": {"O216": 1.965, "O62": 1.986, "O112": 2.001, "O106": 2.126, "O134": 2.237}, "iao_charge": 1.54}, {"atom": "In31", "bonds_angstrom": {"O70": 1.987, "O117": 2.022, "O130": 2.106, "O106": 2.296, "O218": 2.367}, "iao_charge": 1.27, "iao_charge_in_the_clean_stack": 1.25}, {"atom": "O112", "bonds_angstrom": {"O130": 1.47, "Zn271": 2.001, "Zn59": 2.166}, "bond_angles_degrees": [106.5, 108.8, 130.4], "iao_charge": -0.68, "iao_charge_in_the_clean_stack": -1.02}, {"atom": "O206", "bonds_angstrom": {"Zn56": 1.928, "In30": 2.063, "In36": 2.091}, "bond_angles_degrees": [96.5, 119.0, 136.4], "iao_charge": -0.98, "iao_charge_in_the_clean_stack": -0.95}, {"atom": "In40", "bonds_angstrom": {"O78": 2.099, "O90": 2.114, "O105": 2.116, "O246": 2.139, "O103": 2.151}, "iao_charge": 1.28, "iao_charge_in_the_clean_stack": 1.28}, {"atom": "O130", "bonds_angstrom": {"O112": 1.47, "Al149": 1.869, "In31": 2.106}, "bond_angles_degrees": [98.7, 115.4, 115.8], "iao_charge": -0.45, "iao_charge_in_the_clean_stack": -0.88}, {"atom": "Zn43", "bonds_angstrom": {"O193": 1.897, "O245": 1.963, "O70": 1.994, "O104": 2.102}, "bond_angles_degrees": [88.4, 89.2, 102.5, 105.5, 111.0, 151.6], "iao_charge": 1.52, "iao_charge_in_the_clean_stack": 1.53}, {"atom": "O85", "bonds_angstrom": {"Ga18": 1.832, "In6": 2.06, "In13": 2.133}, "bond_angles_degrees": [96.3, 106.1, 121.5], "iao_charge": -0.83, "iao_charge_in_the_clean_stack": -0.89}], "new_bonds_angstrom": {"In31–O106": 2.3, "In31–O218": 2.37, "In39–O72": 2.19, "In39–O242": 2.47, "Zn43–O104": 2.1, "O62–Zn271": 1.99, "O106–Zn271": 2.13, "O112–O130": 1.47, "O112–Zn271": 2.0, "O134–Al171": 1.99, "O134–Zn271": 2.24, "O216–Zn271": 1.96}, "broken_bonds_angstrom": {"In31–O112": 2.74, "In31–O206": 3.34, "In40–O130": 3.14, "Zn43–O85": 2.89}, "largest_move_of_a_host_atom_angstrom": {"within 5 Å": 1.08, "beyond": 0.66}, "included_correction_for_periodic_images_eV": 0.05, "near_atoms_angstrom": {"Zn271": [0.05, -0.06, 0.09], "O216": [-1.83, -0.54, -0.18], "O112": [0.96, 0.42, -1.63], "O62": [-0.19, 1.59, 1.16], "O106": [0.41, -2.14, -0.21], "O134": [1.98, 0.15, 1.21], "Ga11": [-1.48, -2.33, -0.22], "O130": [2.28, -0.22, -1.6], "Al182": [1.42, 1.78, 1.92], "Al192": [-1.71, 1.59, 2.18], "Al149": [3.23, -0.05, 0.01], "Zn59": [0.38, 2.43, -2.19], "O215": [-1.72, -0.13, 2.9], "In31": [1.71, -2.18, -2.1], "Zn47": [-3.58, 0.17, 0.13], "O84": [1.32, 3.37, -0.79], "In25": [1.73, -3.32, 1.04], "O193": [-1.98, -3.24, -1.71], "O105": [4.01, 1.41, -0.46], "O117": [2.81, -3.28, -0.81], "O70": [0.55, -2.76, -3.61], "O246": [-4.69, 0.08, -1.35], "O85": [-3.16, -0.89, -3.67], "Zn43": [-1.4, -3.17, -3.51], "In6": [-2.71, 0.99, -4.38], "O206": [1.88, -0.36, -4.9], "Zn56": [1.1, 1.38, -5.14], "Ga18": [-4.65, -1.2, -2.65], "In40": [4.91, 1.33, -2.37], "In36": [0.2, -1.46, -5.48], "O218": [3.35, -2.86, -3.67], "O103": [-4.31, 2.1, -3.3], "O90": [3.98, 2.71, -3.67], "O78": [4.9, -0.39, -3.58], "O245": [-1.59, -2.56, -5.37], "In30": [3.75, -1.21, -5.13], "O104": [-1.48, -5.15, -4.21], "In13": [-3.55, -1.77, -5.57]}}, "change of HSE06's formation energy in a cell of twice the area, eV": 0.1}, {"charge": "0", "formation_energy_eV": {"HSE06": 5.72, "HISS": 5.87, "r²SCAN": 5.74}, "in_HSE06": {"net_spin_moment_mu_B": 1, "atoms": [{"atom": "Zn271", "bonds_angstrom": {"O62": 1.975, "O216": 1.99, "O112": 1.997, "O106": 2.053}, "bond_angles_degrees": [85.0, 95.9, 100.4, 101.6, 111.6, 149.9], "iao_charge": 1.54}, {"atom": "O112", "bonds_angstrom": {"Zn271": 1.997, "Zn59": 2.024}, "bond_angles_degrees": [109.8], "iao_charge": -0.71, "iao_charge_in_the_clean_stack": -1.02}, {"atom": "In31", "bonds_angstrom": {"O130": 2.004, "O70": 2.019, "O117": 2.113, "O106": 2.398}, "bond_angles_degrees": [73.2, 92.9, 98.4, 103.1, 111.4, 151.4], "iao_charge": 1.24, "iao_charge_in_the_clean_stack": 1.25}, {"atom": "O206", "bonds_angstrom": {"Zn56": 1.943, "In36": 2.095, "In30": 2.106}, "bond_angles_degrees": [94.5, 115.5, 135.1], "iao_charge": -0.97, "iao_charge_in_the_clean_stack": -0.95}, {"atom": "Zn43", "bonds_angstrom": {"O193": 1.89, "O245": 1.961, "O70": 2.015, "O104": 2.219}, "bond_angles_degrees": [85.1, 90.0, 99.6, 102.0, 108.9, 158.2], "iao_charge": 1.52, "iao_charge_in_the_clean_stack": 1.53}, {"atom": "O85", "bonds_angstrom": {"Ga18": 1.847, "In6": 2.064, "In13": 2.157}, "bond_angles_degrees": [94.5, 102.3, 115.9], "iao_charge": -0.84, "iao_charge_in_the_clean_stack": -0.89}], "new_bonds_angstrom": {"In31–O106": 2.4, "Zn43–O104": 2.22, "Zn59–O138": 2.18, "O62–Zn271": 1.97, "O106–Zn271": 2.05, "O112–Zn271": 2.0, "O134–Al171": 2.03, "O216–Zn271": 1.99}, "broken_bonds_angstrom": {"In31–O112": 2.6, "In31–O206": 2.94, "Zn43–O85": 2.63}, "largest_move_of_a_host_atom_angstrom": {"within 5 Å": 0.52, "beyond": 0.3}, "hirshfeld_spins": {"O112": 0.87}, "hyperfine_couplings_MHz": [{"atom": "O112", "isotope": "O-17", "isotropic": -53.5, "principal_values": [-324.8, 81.4, 83.1]}, {"atom": "O130", "isotope": "O-17", "isotropic": -19.0, "principal_values": [-44.4, -6.5, -6.2]}, {"atom": "Zn59", "isotope": "Zn-67", "isotropic": -20.3, "principal_values": [-22.3, -19.8, -18.8]}, {"atom": "Zn271", "isotope": "Zn-67", "isotropic": -20.0, "principal_values": [-22.2, -19.4, -18.4]}], "localised_orbitals": [{"eV": 2.46, "spin": "down", "filling": 0.0, "share_on_the_near_atoms": 0.94, "largest_shares": {"O112": 0.8}}], "included_correction_for_periodic_images_eV": 0.0, "near_atoms_angstrom": {"Zn271": [0.0, 0.0, 0.0], "O62": [-0.15, 1.6, 1.15], "O216": [-1.92, -0.51, -0.16], "O112": [0.45, 0.49, -1.88], "O106": [0.37, -2.01, -0.21], "O134": [2.06, 0.14, 1.13], "Ga11": [-1.51, -2.29, -0.23], "Al182": [1.49, 1.72, 1.83], "Al192": [-1.7, 1.6, 2.15], "In31": [1.72, -1.76, -2.18], "Zn59": [0.18, 2.48, -2.16], "O215": [-1.7, -0.11, 2.88], "Al149": [3.4, -0.07, -0.01], "O130": [2.96, -0.26, -1.69], "O84": [1.29, 3.36, -0.79], "Zn47": [-3.69, 0.14, 0.1], "In25": [1.71, -3.24, 0.95], "O193": [-2.04, -3.25, -1.68], "O117": [2.72, -3.13, -0.92], "O70": [0.51, -2.71, -3.49], "Zn43": [-1.47, -3.06, -3.47], "O85": [-3.08, -0.98, -3.66], "O206": [1.89, -0.41, -4.78], "In6": [-2.83, 0.95, -4.36], "Zn56": [1.07, 1.33, -5.07], "Ga18": [-4.63, -1.31, -2.71], "In36": [0.22, -1.49, -5.45], "O245": [-1.58, -2.59, -5.37], "In30": [3.76, -1.26, -5.21], "O104": [-1.48, -5.16, -4.18], "In13": [-3.54, -1.8, -5.6]}}, "change of HSE06's formation energy in a cell of twice the area, eV": 0.07, "higher_forms_without_the_electronic_search": {"r²SCAN": [{"eV_higher": 0.43, "net_spin_moment_mu_B": 1, "new_bonds_angstrom": {"O62–Zn271": 1.97, "O106–Zn271": 2.09, "O112–Zn271": 1.91, "O134–Al171": 2.01, "O216–Zn271": 1.96}, "broken_bonds_angstrom": {"Ga18–O129": 2.63, "In31–O117": 2.6, "In40–O130": 2.72}}]}}, {"charge": "−1", "formation_energy_eV": {"HSE06": 6.75, "HISS": 7.43, "r²SCAN": 5.99}, "in_HSE06": {"net_spin_moment_mu_B": 0, "atoms": [{"atom": "Zn271", "bonds_angstrom": {"O112": 1.896, "O216": 1.955, "O62": 1.957, "O106": 2.107}, "bond_angles_degrees": [84.4, 92.8, 103.3, 112.8, 118.8, 139.7], "iao_charge": 1.53}, {"atom": "In31", "bonds_angstrom": {"O130": 2.04, "O70": 2.063, "O112": 2.091, "O117": 2.216, "O106": 2.355}, "iao_charge": 1.22, "iao_charge_in_the_clean_stack": 1.25}, {"atom": "O206", "bonds_angstrom": {"Zn56": 1.936, "In36": 2.092, "In30": 2.121}, "bond_angles_degrees": [94.0, 114.1, 134.7], "iao_charge": -0.98, "iao_charge_in_the_clean_stack": -0.95}], "new_bonds_angstrom": {"In31–O106": 2.36, "O62–Zn271": 1.96, "O106–Zn271": 2.11, "O112–Zn271": 1.9, "O134–Al171": 2.02, "O216–Zn271": 1.96}, "broken_bonds_angstrom": {"In31–O206": 2.91}, "largest_move_of_a_host_atom_angstrom": {"within 5 Å": 0.46, "beyond": 0.19}, "included_correction_for_periodic_images_eV": 0.05, "near_atoms_angstrom": {"Zn271": [-0.24, 0.06, -0.07], "O112": [0.31, 0.32, -1.86], "O62": [-0.2, 1.58, 1.16], "O106": [0.26, -1.99, -0.11], "O216": [-2.08, -0.59, 0.07], "O134": [2.12, 0.15, 1.1], "Ga11": [-1.58, -2.34, -0.13], "Al182": [1.47, 1.69, 1.76], "In31": [1.46, -1.42, -2.05], "Zn59": [0.31, 2.19, -2.18], "Al192": [-1.75, 1.6, 2.16], "O215": [-1.75, -0.08, 2.93], "Al149": [3.45, -0.07, -0.05], "O84": [1.21, 3.31, -0.83], "O130": [3.18, -0.35, -1.75], "In25": [1.66, -3.22, 0.91], "Zn47": [-3.83, 0.11, 0.13], "O117": [2.58, -3.0, -0.98], "O70": [0.47, -2.61, -3.41], "O206": [1.93, -0.43, -4.74], "Zn56": [1.11, 1.3, -5.07], "In36": [0.27, -1.51, -5.44], "In30": [3.8, -1.31, -5.22]}}, "change of HSE06's formation energy in a cell of twice the area, eV": 0.06, "higher_forms_without_the_electronic_search": {"r²SCAN": [{"eV_higher": 0.5, "net_spin_moment_mu_B": 0, "new_bonds_angstrom": {"In3–O216": 2.24, "Ga11–O264": 1.9, "Zn44–O104": 2.19, "O62–Zn271": 2.05, "O106–Zn271": 1.98, "O112–Zn271": 1.9, "O134–Al171": 2.03, "Al192–O216": 1.9, "O216–Zn271": 2.06}, "broken_bonds_angstrom": {"In3–O74": 2.97, "Ga11–O216": 3.95, "Zn44–O264": 2.67, "O98–Al192": 2.46}}, {"eV_higher": 1.76, "net_spin_moment_mu_B": 0, "new_bonds_angstrom": {"In14–O62": 2.2, "O62–Zn271": 1.9, "O82–Al182": 1.91, "O106–Zn271": 2.09, "O112–Zn271": 1.96, "O134–Zn271": 2.17, "O216–Zn271": 2.17}, "broken_bonds_angstrom": {"In31–O206": 2.67, "O62–Al182": 3.2, "O82–Al171": 2.62, "O82–Al176": 2.47}}]}}], "to_add_to_HSE06's_formation_energies_eV": {"with Al from amorphous Al₂O₃ that is in equilibrium with the element O": -7.49}, "charges_tried_and_not_held": {"r²SCAN": {"+1": "a hole lay in the stack's own filled states, wholly or in part"}}, "agreement_of_the_functionals": {"formation_energies_of_one_sign": "3 of 3"}, "run_times": ["r²SCAN relaxation in our DFT code, 15 runs (270 atoms): 64 to 1,277 s each on 16 vCPUs (AMD EPYC, Intel Xeon, Intel Xeon 6975P-C, Intel Xeon Platinum 8375C).", "search of the defect's forms with the learned potential PET-MAD, 2 runs (270 atoms): 273 to 431 s each on 16 vCPUs (AMD EPYC).", "r²SCAN single point with a search for lower states in our DFT code, 3 runs (270 atoms): 129 to 289 s each on 16 vCPUs (AMD EPYC, AMD EPYC 9755).", "r²SCAN rough single points on the proposed forms in our DFT code, 3 runs (270 atoms): 44 to 228 s each on 16 vCPUs (AMD EPYC, Intel Xeon).", "relaxations with a learned potential, and not DFT, 4 runs (270 atoms): 8 to 26 s each on one shared H100.", "HSE06 relaxation in our DFT code, 2 runs (270 to 540 atoms): 25 to 32 s each on one H200.", "HSE06 single point with a search for lower states in our DFT code, 5 runs (270 atoms): 598 to 1,061 s each on 32 vCPUs (AMD EPYC).", "HSE06 relaxation in our DFT code (270 atoms): 1,626 s on 32 vCPUs (AMD EPYC 9755).", "HSE06 relaxation in our DFT code, 2 runs (270 atoms): 546 to 2,121 s each on 16 vCPUs (Intel Xeon).", "HISS single point with a search for lower states in our DFT code, 4 runs (270 atoms): 704 to 1,111 s each on 32 vCPUs (AMD EPYC, Intel Xeon).", "TASK single point with a search for lower states in our DFT code, 4 runs (270 atoms): 136 to 321 s each on 16 vCPUs (AMD EPYC, Intel Xeon).", "HSE06 relaxation in our DFT code, 3 runs (540 atoms): 46 to 102 s each on one H100."]}